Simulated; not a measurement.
{"formula": "WTe2", "space_group": "R3m", "property": "lattice thermal conductivity", "of": {"temperature_K": 300}, "method": {"name": "the phonons' Boltzmann equation with three-phonon, four-phonon and isotope scattering, and wave-like tunnelling between branches, on forces from r²SCAN+rVV10", "program": "The DFT code, phono3py 4.13 and FourPhonon 1.3, with our own scripts for the force constants", "known_error": "In our test of r²SCAN+rVV10 near 300 K on 14 crystals of layers or chains, and none of molecules, it was typically a factor of 1.4 from the measured value, and mostly too high."}, "notes": ["The conductivity is a mean over directions, for the perfect lattice as it is at 0 K, whether or not that survives to this temperature.", "The force constants were fitted to the forces in 128 randomly displaced supercells, with Born charges found by perturbation theory with r²SCAN.", "Across weak bonds the value is the least sure: in three layered crystals, other random supercells moved it by 11 to 24%, and the ratio of the best direction to the worst by up to 37%.", "The strongest bonds set the cubic forces' share, which says little of a loosely held atom.", "The carriers' medians are weighted by the heat that each mode carries, and that of the free path needn't be the product of the other two. These medians follow whichever modes still carry the heat, so more scattering can raise them.", "The carriers' speed along a direction is only its part that way, and the figures that name no direction are of the mean.", "Branches are counted from the lowest at each wavevector.", "The phonons' mesh has 4,761 wavevectors, and a listed mode's share of the heat is that of all its equivalent wavevectors together. The modes nearest Γ also stand for the longer waves that the mesh misses, so their shares, and those of the lowest frequencies, depend on the mesh.", "The grains' walls are taken to scatter every phonon. The values by axis within one grain include tunnelling.", "An element's sites are numbered in the order in which the structure lists them.", "Wavevectors q are in the reciprocal axes of the conventional cell.", "The values leave out spin–orbit coupling.", "The remaining notes are on the crystal's structure and ground state.", "Without spin–orbit coupling, a narrow gap in r²SCAN+rVV10 of a compound of Sb, Te, Hg or Tl can be too wide as well as too narrow.", "With spin–orbit coupling a gap in r²SCAN+rVV10 is usually too narrow, so it needn't be nearer the real one than the gap without."], "caution": "The crystal's structure or ground state is in some doubt; see the notes after the results.", "values": {"conductivity_W_per_m_K": 19, "conductivity_by_axis_W_per_m_K": {"a": 27, "b": 27, "c": 1.8}, "isotopically_pure_conductivity_W_per_m_K": 19, "conductivity_in_100_nm_grains_W_per_m_K": 8.3, "conductivity_by_axis_within_one_100_nm_grain_W_per_m_K": {"a": 12, "b": 12, "c": 0.65}, "frequency_below_which_heat_is_carried_in_100_nm_grains_cm-1": {"50%": 60, "90%": 96}, "percent_of_heat_by_the_lowest_three_branches_in_100_nm_grains": 92, "lattice_thermal_diffusivity_mm2_per_s": 12, "isochoric_heat_capacity_MJ_per_m3_K": 1.53, "heat_carriers": {"median_free_path_nm": 110, "median_speed_km_per_s": 2.1, "median_lifetime_ps": 46, "percent_of_heat_capacity_that_carries_half_the_heat": 3.1}, "heat_carriers_along_the_best_direction": {"median_speed_km_per_s": 1.8, "median_lifetime_ps": 45, "percent_of_heat_capacity_that_carries_half_the_heat": 2.1}, "heat_carriers_along_the_worst_direction": {"median_speed_km_per_s": 0.95, "median_lifetime_ps": 150, "percent_of_heat_capacity_that_carries_half_the_heat": 0.17}, "frequency_below_which_heat_is_carried_cm-1": {"50%": 47, "90%": 86}, "percent_of_heat_by_frequency_cm-1": {"0 to 20": 12, "20 to 30": 13, "30 to 40": 16, "40 to 50": 15, "50 to 60": 12, "60 to 70": 12, "70 to 80": 7, "80 to 90": 6, "90 to 100": 4, "over 100": 4}, "percent_of_heat_by_branch": {"1": 27, "2": 33, "3": 36, "4": 1, "5": 1, "6": 1, "7 to 9": 1}, "modes_that_carry_the_most_heat": [{"branch": 3, "at": "q = (1/23, 0, 0)", "equivalent_wavevectors": 6, "frequency_cm-1": 18, "speed_km_per_s": 3.8, "lifetime_ps": 280, "percent_of_heat": 2.9}, {"branch": 3, "at": "q = (0, 1/23, 1/3)", "equivalent_wavevectors": 6, "frequency_cm-1": 19, "speed_km_per_s": 3.4, "lifetime_ps": 290, "percent_of_heat": 2.3}, {"branch": 3, "at": "q = (1/23, 1/23, 1/3)", "equivalent_wavevectors": 12, "frequency_cm-1": 32, "speed_km_per_s": 3.5, "lifetime_ps": 110, "percent_of_heat": 1.5}, {"branch": 3, "at": "q = (1/23, 0, 1/3)", "equivalent_wavevectors": 6, "frequency_cm-1": 20, "speed_km_per_s": 3.5, "lifetime_ps": 170, "percent_of_heat": 1.4}, {"branch": 2, "at": "q = (1/23, 0, 0)", "equivalent_wavevectors": 6, "frequency_cm-1": 11, "speed_km_per_s": 2.4, "lifetime_ps": 250, "percent_of_heat": 1.0}, {"branch": 3, "at": "q = (2/23, 1/23, 0)", "equivalent_wavevectors": 12, "frequency_cm-1": 46, "speed_km_per_s": 3.3, "lifetime_ps": 95, "percent_of_heat": 1.0}, {"branch": 3, "at": "q = (1/23, 1/23, 0)", "equivalent_wavevectors": 6, "frequency_cm-1": 31, "speed_km_per_s": 3.6, "lifetime_ps": 130, "percent_of_heat": 1.0}, {"branch": 3, "at": "q = (1/23, 2/23, 1/3)", "equivalent_wavevectors": 12, "frequency_cm-1": 46, "speed_km_per_s": 3.2, "lifetime_ps": 93, "percent_of_heat": 0.9}], "heat_capacity_weighted_anharmonic_linewidth_percent_of_frequency": 0.36, "cubic_forces_at_classical_thermal_displacements_percent_of_harmonic": 13, "four_phonon_percent_of_heat_carrying_phonons_scattering": 4, "tunnelling_percent_of_conductivity": 0}, "structure": {"cell": {"a": 3.543, "c": 21.452}, "sites": [["W", "3a", 0, 0, 0], ["Te", "3a", 0, 0, 0.2496], ["Te", "3a", 0, 0, 0.4172]], "relaxed_in": "r²SCAN+rVV10", "starting_structure": "a calculated one from the Open Quantum Materials Database"}, "ground_state": {"method": "r²SCAN+rVV10", "program": "dft", "energy_above_hull_meV_per_atom": 35, "magnetic_order": "none"}, "notes_on_the_results": {"notes": ["The conductivity would be 6% higher without four-phonon scattering, and 14% lower in the relaxation-time approximation.", "Our own correction for the longest sound waves, which phono3py's mesh samples poorly, gives 5% of the conductivity.", "By the fitted force constants, the lowest optical mode at Γ is 124 cm⁻¹, moving the atoms mostly perpendicular to c, with 100% of its kinetic energy on Te (50% on Te2 and 50% on Te1); and the lowest mode of the waves that double the cell, at q = (0, 0, 3/2), is 19 cm⁻¹, moving the atoms mostly perpendicular to c, with 58% of its kinetic energy on Te (29% on Te1 and 29% on Te2) and 42% on W. Under 40 cm⁻¹ the fit can be off by tens of cm⁻¹, and can hide a weak instability. A mode can be low because its atoms are heavy, so these shares needn't show which atom is held most loosely.", "A separate calculation of its harmonic spectrum, by frozen waves, found no imaginary mode at its own wavevectors.", "The remaining notes are on the crystal's structure and ground state.", "The crystal lies 35 meV per atom above another structure of this formula, one from the Materials Project in space group Pmn2_1."]}, "run_times": {"this_property": ["Drawing of randomly displaced supercells: 1 s on 4 vCPUs (AMD EPYC).", "r²SCAN+rVV10 single point, 74 runs: from 12 s (21 atoms, 2×2×2 k-mesh) to 23 s (27 atoms, 9 k-points) on 4 vCPUs (AMD EPYC), summing to 22 min.", "r²SCAN+rVV10 single point, 58 runs: from 6 s (30 atoms, 2×2×2 k-mesh) to 21 s (30 atoms, 3×3×3 k-mesh) on 16 vCPUs (AMD EPYC), summing to 10 min.", "r²SCAN DFPT permittivity and Born charges with their ground state (3 atoms, 338 k-points, further k-points of its own for the field's response): 38 s on 4 vCPUs (AMD EPYC).", "phono3py and FourPhonon, phonon Boltzmann transport with three-phonon scattering and randomly sampled four-phonon processes, after a fit of force constants to given forces (3 atoms, 4,761 three-phonon q-points): 3.0 min on 16 vCPUs (AMD EPYC).", "Together these used 5.1 vCPU-hours."]}}